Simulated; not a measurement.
{"series": "Core-level shifts of the host's atoms around a guest on a site of As next to an interstitial H in zinc-blende GaAs", "what_changes": "the guest and the charge, and with them at times the shape or the kind of site", "about": "These values are gathered from the members' own records, and the series may have further members that aren't given here. A pair of members is compared in the methods that have both. The methods disagree on it if two put it in opposite orders, each by more than any stated margin, and it's otherwise too close to tell if one is within that margin. Signs are counted likewise. A percentage is null where the mean size is within the margin. Agreement between methods doesn't show that they're right.", "quantities": [{"quantity": "the Ga 2p shift of the defect's own Ga, or else of the one whose bonds it changes most, or if our count of bonds finds none, of the one within 5.5 Å that has the largest initial-state shift, against its own site in the perfect crystal (or, if it's on none, the mean of the sites), in eV", "methods_and_checks": ["Each is a ΔSCF shift in VASP, with a whole core hole, on r²SCAN's structure in a cell of 216 sites, and is positive for a higher binding energy. A small v is a vacancy. This method missed its lab check: r²SCAN's shifts of hosts' atoms were a mean 56% off those measured for the same bonds at surfaces, at interfaces and in films, mostly too large at charged defects and too small at neutral ones, and its shifts of guests were 89% off. That of Si–H in silicon had the wrong sign, and no metal's line was checked. With one k-point, atoms that should be alike beside a deep defect in silicon can differ in their places and shifts, and the most shifted of them is the one given. This host's narrow gap probably gives it the same error."], "members": [{"member": "C_As–H_i(0)", "note": "The Ga is on or near a site of its own, 2.0 Å from the nearest part of the defect, and has 1 C at 2.04 Å and 3 As at 2.47 to 2.52 Å.", "r²SCAN": -0.14, "HSE06": -0.14, "PBEsol": -0.13}, {"member": "N_As–H_i(+1)", "note": "The Ga is on or near a site of its own, 2.1 Å from the nearest part of the defect, and has 1 N at 2.07 Å and 3 As at 2.44 to 2.51 Å.", "r²SCAN": 0.52, "HSE06": 0.54, "PBEsol": 0.47}, {"member": "O_As–H_i(+2)", "note": "The Ga is on or near a site of its own, 2.1 Å from the nearest part of the defect, and has 1 O at 2.05 Å and 3 As at 2.42 to 2.50 Å.", "r²SCAN": 0.88, "HSE06": 0.91, "PBEsol": 0.79}, {"member": "O_As–H_i(0)", "note": "The Ga is on or near a site of its own, 2.0 Å from the nearest part of the defect, and has 1 O at 1.99 Å and 3 As at 2.44 to 2.52 Å. r²SCAN gives the Ga with one O at GaAs's neutral interstitial O a 2p shift of −0.21 eV, but the 3d shifts measured at oxidised GaAs have the other sign, at +0.45 and +1.0 eV (Landgren 1984, 10.1116/1.582823). That isn't in the lab check's score, as the number of O on those Ga is unsure.", "r²SCAN": 0.39, "HSE06": 0.41, "PBEsol": 0.33}, {"member": "S_As–H_i(0)", "note": "The Ga is on or near a site of its own, 1.6 Å from the nearest part of the defect, and has 1 H at 1.61 Å and 3 As at 2.42 Å.", "r²SCAN": -0.45, "HSE06": -0.46, "PBEsol": -0.42}, {"member": "Se_As–H_i(0)", "note": "The Ga is on or near a site of its own, 1.6 Å from the nearest part of the defect, and has 1 H at 1.62 Å and 3 As at 2.42 Å.", "r²SCAN": -0.45, "HSE06": -0.47, "PBEsol": -0.43}, {"member": "Si_As–H_i(0)", "note": "The Ga is on or near a site of its own, 2.4 Å from the nearest part of the defect, and has 1 Si at 2.38 Å and 3 As at 2.46 Å.", "r²SCAN": -0.3, "HSE06": -0.3, "PBEsol": -0.26}, {"member": "Te_As–H_i(0)", "note": "The Ga is on or near a site of its own, 1.6 Å from the nearest part of the defect, and has 1 H at 1.62 Å and 3 As at 2.43 Å.", "r²SCAN": -0.45, "HSE06": -0.47, "PBEsol": -0.43}], "agreement": {"margin": 0.1, "all methods": {"on_each_member's_sign": {"agree": 8, "disagree": 0}, "on_each_pair's_order": {"agree": 25, "disagree": 0, "too_close_to_tell": 3}}, "HSE06 against r²SCAN": {"on_each_member's_sign": {"agree": 8, "disagree": 0}, "on_each_pair's_order": {"agree": 25, "disagree": 0, "too_close_to_tell": 3}, "mean_difference": 0.0025, "mean_absolute_difference_as_percent_of_the_mean_size": 3.4, "mean_absolute_difference_in_changes_between_members_as_percent_of_their_mean_size": 3.8}, "PBEsol against r²SCAN": {"on_each_member's_sign": {"agree": 8, "disagree": 0}, "on_each_pair's_order": {"agree": 25, "disagree": 0, "too_close_to_tell": 3}, "mean_difference": -0.01, "mean_absolute_difference_as_percent_of_the_mean_size": 8.9, "mean_absolute_difference_in_changes_between_members_as_percent_of_their_mean_size": 9.4}}}, {"quantity": "the As 3d shift of any As that is bonded to H, or else of the defect's own As, or else of the one whose bonds it changes most, or if our count of bonds finds none, of the one within 5.5 Å that has the largest initial-state shift, against its own site in the perfect crystal (or, if it's on none, the mean of the sites), in eV", "methods_and_checks": ["Each is a ΔSCF shift in VASP, with a whole core hole, on r²SCAN's structure in a cell of 216 sites, and is positive for a higher binding energy. A small v is a vacancy. This method missed its lab check: r²SCAN's shifts of hosts' atoms were a mean 56% off those measured for the same bonds at surfaces, at interfaces and in films, mostly too large at charged defects and too small at neutral ones, and its shifts of guests were 89% off. That of Si–H in silicon had the wrong sign, and no metal's line was checked. This PAW file for As freezes the shallow 3d shell that holds the hole, which can put its shifts off, above all beside O or F. With one k-point, atoms that should be alike beside a deep defect in silicon can differ in their places and shifts, and the most shifted of them is the one given. This host's narrow gap probably gives it the same error."], "members": [{"member": "C_As–H_i(0)", "note": "The As is on or near a site of its own, 3.5 Å from the nearest part of the defect, and has 4 Ga at 2.40 to 2.48 Å. It was chosen for its initial-state shift.", "r²SCAN": 0.2, "HSE06": 0.2, "PBEsol": 0.17}, {"member": "N_As–H_i(+1)", "note": "The As is on or near a site of its own, 3.6 Å from the nearest part of the defect, and has 4 Ga at 2.38 to 2.49 Å. It was chosen for its initial-state shift.", "r²SCAN": 0.4, "HSE06": 0.4, "PBEsol": 0.36}, {"member": "O_As–H_i(+2)", "note": "The As is on or near a site of its own, 3.0 Å from the nearest part of the defect, and has 4 Ga at 2.40 to 2.51 Å. It was chosen for its initial-state shift.", "r²SCAN": 0.62, "HSE06": 0.64, "PBEsol": 0.58}, {"member": "O_As–H_i(0)", "note": "The As is on or near a site of its own, 3.3 Å from the nearest part of the defect, and has 4 Ga at 2.43 to 2.44 Å. It was chosen for its initial-state shift.", "r²SCAN": -0.12, "HSE06": -0.12, "PBEsol": -0.11}, {"member": "S_As–H_i(0)", "note": "The As is on or near a site of its own, 2.9 Å from the nearest part of the defect, and has 4 Ga at 2.42 to 2.46 Å. It was chosen for its initial-state shift.", "r²SCAN": -0.13, "HSE06": -0.14, "PBEsol": -0.13}, {"member": "Se_As–H_i(0)", "note": "The As is on or near a site of its own, 3.0 Å from the nearest part of the defect, and has 4 Ga at 2.42 to 2.46 Å. It was chosen for its initial-state shift.", "r²SCAN": -0.14, "HSE06": -0.14, "PBEsol": -0.13}, {"member": "Si_As–H_i(0)", "note": "The As is on or near a site of its own, 3.2 Å from the nearest part of the defect, and has 4 Ga at 2.41 to 2.47 Å. It was chosen for its initial-state shift.", "r²SCAN": 0.13, "HSE06": 0.14, "PBEsol": 0.12}, {"member": "Te_As–H_i(0)", "note": "The As is on or near a site of its own, 3.0 Å from the nearest part of the defect, and has 4 Ga at 2.43 to 2.46 Å. It was chosen for its initial-state shift.", "r²SCAN": -0.15, "HSE06": -0.15, "PBEsol": -0.13}], "agreement": {"margin": 0.1, "all methods": {"on_each_member's_sign": {"agree": 8, "disagree": 0}, "on_each_pair's_order": {"agree": 21, "disagree": 0, "too_close_to_tell": 7}}, "HSE06 against r²SCAN": {"on_each_member's_sign": {"agree": 8, "disagree": 0}, "on_each_pair's_order": {"agree": 21, "disagree": 0, "too_close_to_tell": 7}, "mean_difference": 0.0025, "mean_absolute_difference_as_percent_of_the_mean_size": 2.1, "mean_absolute_difference_in_changes_between_members_as_percent_of_their_mean_size": 2.8}, "PBEsol against r²SCAN": {"on_each_member's_sign": {"agree": 8, "disagree": 0}, "on_each_pair's_order": {"agree": 21, "disagree": 0, "too_close_to_tell": 7}, "mean_difference": -0.01, "mean_absolute_difference_as_percent_of_the_mean_size": 8.5, "mean_absolute_difference_in_changes_between_members_as_percent_of_their_mean_size": 8.6}}}]}